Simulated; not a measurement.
{"material": "amorphous Al₀.₅Sc₀.₅O₀.₉₁N₀.₃₉ on 4H-SiC", "family": "amorphous insulators on GaN and silicon carbide", "design": {"channel": "4H-SiC", "host": "Al", "guest": "Sc", "share": 0.5, "nitrogen": 0.3}, "what": "band alignment of amorphous Al₀.₅Sc₀.₅O₀.₉₁N₀.₃₉ on 4H-SiC(0001)", "method": "The line-up is the mean of 10 stacks in r²SCAN, and the insulator's edges are the median of 6 vibrating cells in dielectric-dependent PBE0. All were quenched with the learned potential PET-MAD. The channel's edges are HSE06's, with spin–orbit coupling. The code is our DFT code, but for the channel's lattice and spin–orbit shift and the permittivity, which are VASP's. The interfaces are abrupt, with no interlayer. A stack has a gap if r²SCAN gives it over 0.3 eV at its one k-point. The others are averaged in, and the barriers are unsound if they are the majority. The optical permittivity is from r²SCAN in VASP.", "check_against_measurements": {"summary": "Barriers for holes were compared with 18 photoemission values from three groups, mostly of simple oxides on GaN. A change of insulator within one group's values was 0.63 eV off, against 1.03 eV for predicting no change, but among the metal oxides alone it was hardly better than predicting no change. Barriers for electrons failed the same check (1.6 eV off, no better than no change), and oxynitrides, the interface's own dipole and the other properties are unchecked.", "properties": {"barrier for holes": {"bar": "missed, with an error in a change of 0.63 eV, where 0.5 was allowed and predicting no change gives 1.03", "least_change_taken_as_resolved": "0.65 eV"}}, "failed": {"barrier for electrons": "an error in a change of 1.63 eV, against a bar of 0.50 and 1.60 for predicting no change"}}, "known_limit": "Against 12 measured cases on GaN and SiC, ten of this method's conduction edges were within about 0.8 eV, as often high as low. MgO's was about 3 eV too low, and that of an oxide of Al and Ti 1.5 eV too high. So a change in the barrier for electrons between insulators was no better than predicting none.", "caveats": ["By our own rule, a cell is partly crystallised if its cations' strongest Bragg peak is over half a perfect crystal's. Glassy ones have 0.15 to 0.4 of it, and some lie between.", "The hybrid's gaps of these glasses can miss those of real films by about 2 eV either way. Silica's is 9.9 eV against a measured 8.9 (Afanas'ev and Stesmans, 2000), and MgO's barriers on GaN are 2.3 eV for holes and 0.1 for electrons, against a measured 1.2 and 2.8 (Supardan and colleagues, 2019)."], "against_photoemission": "This very pair wasn't compared. In the check's Al₂O₃ on 4H-SiC, the insulator's conduction edge over the channel's valence edge is 0.82 eV below one group's measured value, and the barrier for holes is 0.71 eV above one group's measured value. In the check's Al₂Hf₂O₇ on 4H-SiC, the insulator's conduction edge over the channel's valence edge is 0.24 eV below one group's measured value, and the barrier for holes is 1.01 eV above one group's measured value. Nitrogen moves the valence edge, and this design may miss by another amount.", "percent_of_stacks_with_a_gap": 100.0, "channel_gap_ev": 3.137, "values": {"electron_barrier_ev": 0.725, "hole_barrier_ev": 1.025, "insulator_gap_ev": 4.887}, "standard_errors_of_sampling": {"electron_barrier_ev": 0.103, "hole_barrier_ev": 0.099, "insulator_gap_ev": 0.038}, "partly_crystallised_but_counted_with_the_rest": {"stacks": "1 of 10", "cells_of_the_glass": "0 of 6"}, "definitions": "The barrier for holes is the channel's valence edge less the insulator's, and that for electrons is the insulator's conduction edge less the channel's. By our own rule, the glass's valence edge passes over one filled level for every 20 anions, which in oxides usually puts it 0.2 to 0.7 eV under the highest, and with nitrogen can put it further. Its conduction edge passes over up to as many empty levels that are spread over fewer than ten atoms.", "run_times": ["r²SCAN and HSE06 on the channel's crystal in our DFT code (8 atoms): 8 s on 16 vCPUs (Intel Xeon).", "melt, quench and vibrations of the glass with PET-MAD, 6 runs (120 atoms): 1,239 to 2,184 s each on 4 vCPUs (AMD EPYC, Intel Xeon).", "r²SCAN relaxation of the glass in our DFT code, 6 runs (120 atoms): 134 to 387 s each on 16 vCPUs (AMD EPYC).", "levels of the glass in our DFT code, once with HSE06 and twice with dielectric-dependent PBE0, 6 runs (120 atoms): 192 to 407 s each on 16 vCPUs (AMD EPYC).", "melt and quench of the insulator on the channel with PET-MAD, 10 runs (289 atoms): 749 to 1,303 s each on 16 vCPUs (AMD EPYC, Intel Xeon).", "r²SCAN relaxation of the stack in our DFT code, 10 runs (385 atoms): 165 to 836 s each on 16 vCPUs (AMD EPYC, Intel Xeon)."]}